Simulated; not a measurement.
{"formula": "CaCo6Ga6", "space_group": "Immm", "property": "electric field gradients and quadrupole couplings", "method": {"name": "r²SCAN", "program": "dft", "known_error": "In our tests on 74 crystals, none a known magnet or with a U, 83 quadrupole couplings lay typically 10% from the measured ones, but small ones can be far off, and in four salts with nearly degenerate d orbitals Fe's Mössbauer splittings were mostly 1.6 to 3 times too large."}, "notes": ["The gradients are for atoms at rest. Vzz is the tensor's principal value of largest size. A coupling is the size of eQVzz/h, for the isotope's tabulated quadrupole moment Q (Stone, IAEA, INDC(NDS)-0833, 2021). A site's number counts its element's sites in the structure's order.", "The gradients are those of the magnetic state, whose order, uneven filling of the orbitals or slight distortion can give a site a gradient or an asymmetry that the structure's symmetry forbids. Where it makes a site's atoms differ, the largest is given. An NQR line leaves out the hyperfine field of that order, which would split it.", "The remaining notes are on the crystal's structure and ground state.", "r²SCAN puts the magnetic metals Cr, Fe and Co too low in energy beside many of their compounds, so one that has been made can seem unstable, most of all where that element is among its competing phases.", "r²SCAN can give a metal moments that are too large, or that the real one lacks, and can choose the wrong order."], "caution": "Some of these results are doubtful; see the notes after them.", "values": {"sites": {"Ca": {"Vzz_1e21_V_per_m2": -1.03, "asymmetry": 0.07, "isotope": "43Ca", "quadrupole_coupling_size_MHz": 1.02, "highest_NQR_line_MHz": 0.218}, "Co1": {"Vzz_1e21_V_per_m2": -2.52, "asymmetry": 0.47, "isotope": "59Co", "quadrupole_coupling_size_MHz": 25.6, "highest_NQR_line_MHz": 5.36}, "Co2": {"Vzz_1e21_V_per_m2": 2.51, "asymmetry": 0.77, "isotope": "59Co", "quadrupole_coupling_size_MHz": 25.5, "highest_NQR_line_MHz": 5.12}, "Ga1": {"Vzz_1e21_V_per_m2": 1.64, "asymmetry": 0.48, "Vzz_axis": "along a", "isotope": "69Ga", "quadrupole_coupling_size_MHz": 6.78, "highest_NQR_line_MHz": 3.52}, "Ga2": {"Vzz_1e21_V_per_m2": -9.73, "asymmetry": 0.75, "Vzz_axis": "along b", "isotope": "69Ga", "quadrupole_coupling_size_MHz": 40.2, "highest_NQR_line_MHz": 21.9}, "Ga3": {"Vzz_1e21_V_per_m2": -11.2, "asymmetry": 0.67, "Vzz_axis": "along b", "isotope": "69Ga", "quadrupole_coupling_size_MHz": 46.2, "highest_NQR_line_MHz": 24.7}}}, "structure": {"cell": {"a": 4.961, "b": 8.473, "c": 8.56}, "sites": [["Ca", "2a", 0, 0, 0], ["Co", "4h", 0, 0.2587, 0.5], ["Co", "8k", 0.25, 0.25, 0.25], ["Ga", "4g", 0, 0.3439, 0], ["Ga", "4i", 0, 0, 0.3466], ["Ga", "4j", 0.5, 0, 0.1933]], "relaxed_in": "r²SCAN", "starting_structure": "a calculated one from the Alexandria database"}, "ground_state": {"method": "r²SCAN", "program": "dft", "energy_above_hull_meV_per_atom": 12, "magnetic_order": "ferromagnetic", "kind_of_order_is_decided_in_this_method": false}, "notes_on_the_results": {"notes": ["At Ga1, a coarser mesh of k-points changes the gradient by 8%.", "By Löwdin's projections, Ga1's p orbital along the axis of Vzz holds 0.80 electrons, and the two across it 0.82 each on average; Ga2's p orbital along the axis of Vzz holds 0.99 electrons, and the two across it 0.70 each on average; Ga3's p orbital along the axis of Vzz holds 1.02 electrons, and the two across it 0.74 each on average. These counts move charge from anions to cations, so they compare only between sites with like neighbours, and to about 0.03 electron. In our tests such counts followed large changes of a gradient, but not always those of about 10%.", "At Ca, Co1 and Co2, a coarser mesh of k-points may change the gradient by up to a quarter, or by 0.04 × 10²¹ V/m² where it is small.", "The remaining notes are on the crystal's structure and ground state.", "The magnetic order is undecided, since the lowest states are too close to rank with confidence."]}, "run_times": {"this_property": ["r²SCAN single point with electric field gradients, 2 runs (13 atoms, spin-polarised): 47 s (500 k-points) and 2.1 min (1,215 k-points) on 16 vCPUs (Intel Xeon).", "r²SCAN single point (13 atoms, 500 k-points, spin-polarised): 75 s on 16 vCPUs (Intel Xeon).", "Together these used 67 vCPU-minutes."]}}